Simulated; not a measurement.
{"formula": "Rb5NaAs2", "space_group": "P6_3/mmc", "property": "band gap", "method": {"name": "HSE06, without phonons or spin–orbit coupling, but for the values that name the coupling", "program": "dft", "known_error": "In our tests on 27 semiconductors to which it gave under 1 eV, HSE06 missed the measured gap by 0.2 eV on average."}, "values": {"band_gap_eV": 0.41, "gap_type": "indirect", "valence_top_at": "M", "conduction_bottom_at": "Γ", "least_direct_gap_eV": 0.59, "least_direct_gap_at": "Γ", "band_gap_with_spin_orbit_eV": 0.41}, "structure": {"cell": {"a": 6.074, "c": 20.673}, "sites": [["Rb", "2c", "1/3", "2/3", 0.25], ["Rb", "4e", 0, 0, 0.1237], ["Rb", "4f", "1/3", "2/3", 0.0519], ["Na", "2d", "1/3", "2/3", 0.75], ["As", "4f", "1/3", "2/3", 0.6177]], "relaxed_in": "r²SCAN+rVV10", "starting_structure": "a calculated one from the Alexandria database"}, "ground_state": {"method": "r²SCAN+rVV10", "program": "dft", "energy_above_hull_meV_per_atom": 39, "band_gap_eV": 0.19, "magnetic_order": "none"}, "notes_on_the_results": {"notes": ["Spin–orbit coupling doesn't change the gap in r²SCAN on this structure, and so is taken not to change HSE06's."]}, "run_times": {"this_property": ["HSE06 single point with band energies, 2 runs (16 atoms, 50 k-points): 29 s (bands at 4 k-points) and 44 s (bands at 3 k-points) on 32 vCPUs.", "r²SCAN single point, 2 runs (16 atoms): 12 s (32 k-points) and 24 s (72 k-points) on 4 vCPUs (Intel Xeon).", "r²SCAN single point with band energies, 2 runs (16 atoms, 50 k-points): 8 s (bands at 18 k-points) and 46 s (bands at 44 k-points) on 16 vCPUs (Intel Xeon).", "r²SCAN single point with band energies (16 atoms, 50 k-points, bands at 10 k-points): 37 s on 4 vCPUs (Intel Xeon).", "r²SCAN+SOC single point with band energies (16 atoms, 50 k-points, with a search for the band edges over many further k-points): 15 s on 16 vCPUs (AMD EPYC).", "Together these used 62 vCPU-minutes.", "Of these, the runs added for a study of the band edges with spin–orbit coupling (methods run: r²SCAN, r²SCAN+SOC) used 23 vCPU-minutes.", "A calculation may also rest on runs that weren't added for it."]}}